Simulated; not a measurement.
{"reaction": "PCl2(NEt2) → PCl2 + NEt2", "what": "Loss of NEt2 from dichloro(diethylamino)phosphine as a radical, in the gas", "ligands": {"NEt2": "diethylamido"}, "about": "Each species is calculated as one uncharged molecule in vacuum, in its lowest form found, whatever its form in a real solid, liquid or vapour. Molecules are chosen to fill series, and some have never been made.", "series": ["Loss of NEt2 from MCl2(NEt2) as a radical, in the gas", "Loss of X from PCl2X as a radical, in the gas", "Loss of NEt2 from P(NEt2)Z2 as a radical, in the gas"], "method": {"program": "The DFT code, in Gaussian basis sets, with all electrons and scalar relativity (X2C).", "structures": "Shapes, conformers and spins were searched with the learned potential OrbMol-v2. The lowest few of each spin were then relaxed in PBE0-D3(BJ), which also gave the harmonic vibrations. That used x2c-TZVPPall on C and H, and the energies' basis on other atoms.", "energies": "Single points on those structures, each with a search for lower electronic states, in x2c-TZVPPall (quadruple zeta from K on) with added diffuse functions, and with no counterpoise correction. Open shells are unrestricted, and so is a singlet where that lowers it. Each species has the spin that is lowest in ωB97M-V, which is the main method. ωB97M(2) is a double hybrid.", "CCSD(T)": "On restricted Hartree–Fock orbitals, in x2c-TZVPPall, plus MP2's change on going to x2c-QZVPPall with added diffuse functions. Hf to Hg instead have cc-pwCVTZ-PP and cc-pwCVQZ-PP, with core potentials. The valence is correlated, with any shells just under it, and the rest is frozen. It isn't extrapolated to a complete basis.", "thermal_terms": "An ideal gas at 1 bar, of rigid rotors with PBE0-D3(BJ)'s unscaled harmonic vibrations. The entropy of modes under about 100 cm⁻¹ is damped by Grimme's formula. Only one conformer counts, so entropies and free energies of floppy molecules are rough. All the methods share these terms, and the spin–orbit shift.", "charges_and_bond_orders": "Intrinsic charges and spin populations come from the DFT code's own form of intrinsic atomic orbitals, and bond orders are Wiberg–Mayer indices in similar orbitals.", "spin_orbit_coupling": "Only degenerate radicals' first-order lowering is counted, from their PBE0 orbitals, or for a free atom from the DFT code's built-in PBE atom."}, "check_against_measurements": "This reaction counts as unchecked, as the check had too few cases like it. On 36 measured main-group bond enthalpies (nearly all to H, halogens or alkyls, and none of them to Ga or In), ωB97M-V is off by a mean of 10 kJ/mol (3.1%), and passes the marks that were set beforehand.", "check_of_the_search": "Of 139 random reactions that were searched again, with 2.5 times the effort and other random starts, 0 of 263 species and 2 of 32 saddles came out over 4 kJ/mol lower. The largest fall in a barrier was 41 kJ/mol (13%). The reaction enthalpies moved by a mean of 0.1 kJ/mol (0.04%). That leaves out 1 whose repeat hadn't ended.", "products_less_reactants": {"enthalpy_at_298_K_kJ_per_mol": {"ωB97M-V": 303.8, "PBE0-D3(BJ)": 287.0, "r²SCAN-D4": 270.1, "ωB97M(2)": 310.1, "CCSD(T)": 303.4}, "agreement": "The 5 values agree on its sign. They span 40 kJ/mol, or 13% of ωB97M-V's.", "its_parts_kJ_per_mol": {"ωB97M-V electronic energy": 318.8, "spin–orbit shift": 0.0, "PBE0-D3(BJ) zero-point energy": -17.1, "heating to 298 K": 2.0}, "PBE0-D3(BJ)_entropy_at_298_K_J_per_mol_K": 188, "ωB97M-V_Gibbs_energy_at_1_bar_kJ_per_mol": {"298 K": 248, "500 K": 209, "700 K": 170}, "D3(BJ)_dispersion's_part_of_PBE0's_value_kJ_per_mol": 21.0}, "the_broken_bond_in_PBE0-D3(BJ)": {"ligand": "NEt2", "distances_Å": {"P–N": 1.649}, "bond_order": 1.05, "relaxed_force_constant_N_per_m": 484, "ligand's_intrinsic_charge_e": -0.18, "ligand's_Bader_charge_e": -0.64, "electronic_energy_to_part_the_unrelaxed_fragments_kJ_per_mol": 328, "their_relaxation_afterwards_kJ_per_mol": {"the rest": -8, "the ligand": -19}}, "ceilings_on_the_rate": {"method": "A rough ceiling, as no path was searched: the equilibrium constant, times the rate at which the two products would rejoin if every collision of hard spheres 5 Å across did so, and at most kT/h. A barrier to rejoining, a change of spin or the need to line up makes the real rate lower, perhaps by powers of ten. It's the forward rate alone, in the high-pressure limit, so a small molecule at a reactor's pressure can be far slower, and a surface far faster. The rates aren't checked against measurements, and an error of 10 kJ/mol changes one 8-fold at 300 °C. The methods share their entropies, whose error can be tenfold too, and isn't in the spread.", "200 °C": {"log10_of_the_rate_per_s": {"ωB97M-V": -13.9, "PBE0-D3(BJ)": -12.0, "r²SCAN-D4": -10.1, "ωB97M(2)": -14.5, "CCSD(T)": -13.8}, "spread_across_methods_in_powers_of_ten": 4.4, "in_ωB97M-V": {"set_by": "the products' parting", "ΔH_kJ_per_mol": 302, "log10_of_the_prefactor_of_exp(−ΔH/RT)_per_s": 19.5}}, "300 °C": {"log10_of_the_rate_per_s": {"ωB97M-V": -8.0, "PBE0-D3(BJ)": -6.5, "r²SCAN-D4": -4.9, "ωB97M(2)": -8.6, "CCSD(T)": -8.0}, "spread_across_methods_in_powers_of_ten": 3.6, "in_ωB97M-V": {"set_by": "the products' parting", "ΔH_kJ_per_mol": 301, "log10_of_the_prefactor_of_exp(−ΔH/RT)_per_s": 19.5}}, "400 °C": {"log10_of_the_rate_per_s": {"ωB97M-V": -3.9, "PBE0-D3(BJ)": -2.6, "r²SCAN-D4": -1.3, "ωB97M(2)": -4.4, "CCSD(T)": -3.9}, "spread_across_methods_in_powers_of_ten": 3.1, "in_ωB97M-V": {"set_by": "the products' parting", "ΔH_kJ_per_mol": 300, "log10_of_the_prefactor_of_exp(−ΔH/RT)_per_s": 19.4}}}, "species": [{"species": "PCl2(NEt2)", "name": "dichloro(diethylamino)phosphine", "formula": "C4H10Cl2NP", "spin": "singlet", "starts_relaxed": {"by the learned potential": 32, "by DFT, until clearly higher": 3}, "in_PBE0-D3(BJ)": {"bonds_to_the_centre": [{"ligand": "Cl", "count": 1, "distances_Å": {"P–Cl": 2.079}, "bond_order": 0.86, "relaxed_force_constant_N_per_m": 189, "ligand's_intrinsic_charge_e": -0.29}, {"ligand": "Cl", "count": 1, "distances_Å": {"P–Cl": 2.098}, "bond_order": 0.82, "relaxed_force_constant_N_per_m": 175, "ligand's_intrinsic_charge_e": -0.32}, {"ligand": "NEt2", "count": 1, "distances_Å": {"P–N": 1.649}, "bond_order": 1.05, "relaxed_force_constant_N_per_m": 484, "ligand's_intrinsic_charge_e": -0.18}], "angles_degrees": {"Cl–P–Cl": [97], "Cl–P–N": [102, 104]}, "centre's_charge_e": {"intrinsic": 0.79, "Bader": 1.8}, "dipole_moment_D": 3.61, "highest_filled_level_eV": -7.32, "orbital_gap_eV": 6.56, "zero_point_energy_kJ_per_mol": 377.2, "entropy_at_298_K_J_per_mol_K": 436, "strongest_harmonic_infrared_bands_[cm⁻¹,km/mol]": [[448, 93], [527, 64], [1054, 102], [1219, 61], [1412, 68]], "atoms_Å": "P 0.000 0.000 0.000; Cl -0.642 1.816 0.783; Cl -0.843 -1.213 1.491; C -2.917 1.161 -2.115; C -2.458 0.005 -1.247; N -1.017 -0.190 -1.284; C -0.442 -0.794 -2.480; C -0.766 -2.268 -2.645; H -4.001 1.271 -2.049; H -2.665 1.005 -3.166; H -2.454 2.091 -1.786; H -2.746 0.182 -0.210; H -2.953 -0.923 -1.548; H -0.781 -0.227 -3.352; H 0.642 -0.659 -2.429; H -1.840 -2.442 -2.725; H -0.392 -2.843 -1.796; H -0.301 -2.654 -3.553"}}, {"species": "PCl2", "name": "phosphorus dichloride", "formula": "Cl2P", "spin": "doublet", "⟨S²⟩_in_ωB97M-V": 0.753, "starts_relaxed": {"by the learned potential": 8, "by DFT, until clearly higher": 3}, "in_PBE0-D3(BJ)": {"bonds_to_the_centre": [{"ligand": "Cl", "count": 2, "distances_Å": {"P–Cl": 2.034}, "bond_order": 1.05, "relaxed_force_constant_N_per_m": 269, "ligand's_intrinsic_charge_e": -0.21}], "angles_degrees": {"Cl–P–Cl": [102]}, "centre's_charge_e": {"intrinsic": 0.42, "Bader": 1.13}, "centre's_intrinsic_spin_population": 0.84, "dipole_moment_D": 0.57, "highest_filled_level_eV": -6.64, "orbital_gap_eV": 3.46, "zero_point_energy_kJ_per_mol": 7.6, "entropy_at_298_K_J_per_mol_K": 287, "strongest_harmonic_infrared_bands_[cm⁻¹,km/mol]": [[207, 1], [524, 145], [534, 38]], "atoms_Å": "P 0.000 0.000 0.000; Cl -0.631 -0.293 1.912; Cl 1.690 -1.129 -0.078"}}, {"species": "NEt2", "name": "diethylaminyl radical", "formula": "C4H10N", "smiles": "CC[N]CC", "spin": "doublet", "⟨S²⟩_in_ωB97M-V": 0.754}], "run_times": ["search over shapes, conformers and spins, with the learned potential OrbMol-v2, 3 runs (3 to 18 atoms): 11 to 104 s each on 4 vCPUs (AMD EPYC).", "PBE0-D3(BJ) relaxations and vibrations, in the DFT code (18 atoms): 225 s on 8 vCPUs (AMD EPYC).", "single points in four functionals, with PBE0's charges and bond orders, in the DFT code (18 atoms): 103 s on 8 vCPUs (AMD EPYC).", "PBE0-D3(BJ) relaxations and vibrations, in the DFT code, 2 runs (3 to 15 atoms): 29 to 48 s each on 4 vCPUs (AMD EPYC).", "single points in four functionals, with PBE0's charges and bond orders, in the DFT code, 2 runs (3 to 15 atoms): 11 to 64 s each on 4 vCPUs (AMD EPYC).", "CCSD(T) in a triple-zeta basis, and MP2 in a quadruple-zeta one, in the DFT code, 2 runs (15 to 18 atoms): 129 to 391 s each on 16 vCPUs (AMD EPYC).", "CCSD(T) in a triple-zeta basis, and MP2 in a quadruple-zeta one, in the DFT code (3 atoms): 9 s on 4 vCPUs (AMD EPYC).", "PBE0-D3(BJ) single points of the two unrelaxed fragments, in the DFT code (15 atoms): 8 s on 4 vCPUs (AMD EPYC)."]}